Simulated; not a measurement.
{"formula": "Ba4SbPCl2", "space_group": "P2/m", "property": "relaxed structure and formation energy", "method": {"name": "r²SCAN+rVV10", "program": "dft"}, "notes": ["A learned potential took the relaxation's first steps, and DFT finished it. No distortion of lower symmetry was looked for, except any that an order of spins or orbitals brings, so the crystal may be unstable against one.", "The values with spin–orbit coupling rest on a further run, with no atom moved. All the others leave it out.", "The hull is built from a list of measured and predicted phases of these elements, in the same method. Most of those were relaxed by a learned potential and then loosely by DFT, which in a few left the potential's cell as it was.", "A label such as Ba1 counts that element's sites, in the structure's order.", "The formation energy is relative to bcc Ba, rhombohedral Sb, black P (measured enthalpies usually start from red P or else from white P, which lies higher) and Cl₂ molecules.", "Our list of phases has no other structure of this formula, so none was compared.", "Without spin–orbit coupling, a narrow gap in r²SCAN+rVV10 of a compound of Sb, Te, Hg or Tl can be too wide as well as too narrow."], "structure": {"cell": {"a": 7.905, "b": 4.801, "c": 8.346, "beta": 110.68}, "sites": [["Ba", "2m", 0.2343, 0, 0.7341], ["Ba", "2n", 0.239, 0.5, 0.2604], ["Sb", "1a", 0, 0, 0], ["P", "1f", 0, 0.5, 0.5], ["Cl", "1e", 0.5, 0.5, 0], ["Cl", "1g", 0.5, 0, 0.5]], "relaxed_in": "r²SCAN+rVV10", "before_relaxation": {"source": "a calculated one from the Alexandria database", "space_group": "P2/m", "cell": {"a": 8.209, "b": 4.817, "c": 8.404, "beta": 110.09}, "sites": [["Ba", "2m", 0.2272, 0, 0.7316], ["Ba", "2n", 0.2326, 0.5, 0.2598], ["Sb", "1a", 0, 0, 0], ["P", "1f", 0, 0.5, 0.5], ["Cl", "1e", 0.5, 0.5, 0], ["Cl", "1g", 0.5, 0, 0.5]]}}, "values": {"formation_energy_eV_per_atom": -1.945, "energy_above_hull_meV_per_atom": 55, "cohesive_energy_eV_per_atom": 4.18, "band_gap_eV": 0.96, "gap_is_direct": true, "least_direct_gap_eV": 0.96, "density_g_per_cm3": 4.33, "volume_Å3_per_atom": 37.04, "magnetic_order": "none", "formation_energy_with_spin_orbit_eV_per_atom": -1.946, "band_gap_with_spin_orbit_eV": 0.9, "least_direct_gap_with_spin_orbit_eV": 0.9, "dimensions_of_bonding": 3, "is_polar": false, "nearest_neighbours_Å": {"Ba–P": 3.2, "Ba–Cl": 3.33, "Ba–Sb": 3.34}, "neighbours": {"Ba1": "2 P at 3.23 Å, 3 Cl (1 at 3.34 and 2 at 3.44 Å) and 1 Sb at 3.36 Å", "Ba2": "1 P at 3.20 Å, 3 Cl (2 at 3.33 and 1 at 3.48 Å) and 2 Sb at 3.34 Å [BaPCl₃, with angles of 90, 92 and 180°]", "Sb": "6 Ba (4 at 3.34 and 2 at 3.36 Å) [octahedron, angles 84 to 96°]", "P": "6 Ba (2 at 3.20 and 4 at 3.23 Å)", "Cl1": "6 Ba (4 at 3.44 and 2 at 3.48 Å)", "Cl2": "6 Ba (4 at 3.33 and 2 at 3.34 Å)"}, "lowest_mixture_of_other_formulas": [{"formula": "Ba2PCl", "space_group": "R-3m", "share_of_atoms": 0.5, "formation_energy_eV_per_atom": -1.997, "structure_is_from": "the Materials Project"}, {"formula": "Ba5Sb3Cl", "space_group": "P6_3/mcm", "share_of_atoms": 0.375, "formation_energy_eV_per_atom": -1.661, "structure_is_by_analogy": true}, {"formula": "BaCl2", "space_group": "Pnma", "share_of_atoms": 0.125, "formation_energy_eV_per_atom": -3.03, "structure_is_from": "the Materials Project"}], "energy_above_that_mixture_meV_per_atom": 55}, "notes_on_the_results": {"notes": ["Through its 2 P and 3 Cl, Ba1 shares edges with 8 Ba, and corners with 9 Ba (Ba–P/Cl–Ba 88 to 180°). Through its 1 P and 3 Cl, Ba2 shares edges with 5 Ba, and corners with 10 Ba (Ba–P/Cl–Ba 88 to 180°). That count leaves out Sb.", "No moments survive from a start with parallel spins.", "The band gap is direct, at Γ."], "on_the_method": {"known_error": "On compounds with a large volume per atom in our tests, it missed measured formation enthalpies by 0.06 eV per atom and volumes by 1.7% on average. Its competing phases and elements may have used any of our builds. Put on one zero, their energies agreed within 0.13 meV per atom in nine of ten, but about one magnetic run in fifty ended in another state."}}, "run_times": {"relaxation_and_ground_state": ["The learned potential PET-MAD, first guess at the structure, which DFT may not use (8 atoms): 9 s on 4 vCPUs (AMD EPYC).", "r²SCAN+rVV10 single point, 2 runs (8 atoms): 13 s (50 k-points) and 19 s (32 k-points, spin-polarised) on 4 vCPUs (Intel Xeon).", "r²SCAN+rVV10 relaxation (8 atoms, 32 k-points, 7 steps): 30 s on 4 vCPUs (Intel Xeon).", "r²SCAN+rVV10 relaxation, 2 runs (8 atoms): 9 s (60 k-points, 4 steps) and 12 s (140 k-points, 2 steps) on 16 vCPUs (Intel Xeon).", "r²SCAN+rVV10 single point with band energies (8 atoms, 80 k-points, bands at 137 k-points): 5 s on 16 vCPUs (AMD EPYC).", "r²SCAN+rVV10 single point with band energies (8 atoms, 80 k-points, bands at 10 k-points): 13 s on 4 vCPUs (Intel Xeon).", "r²SCAN+rVV10+SOC single point with band energies (8 atoms, 50 k-points, bands at 12 k-points): 11 s on 16 vCPUs (Intel Xeon).", "Together these used 15 vCPU-minutes."]}}